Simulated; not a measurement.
{"formula": "Sc3Zn2Ga", "space_group": "P4/mmm", "property": "orbital make-up of the electronic states", "method": {"name": "r²SCAN, with Löwdin's projections of the states", "program": "our DFT code", "known_error": "In our tests on 61 crystals, our DFT code and VASP agreed within 0.05 eV on a centre and 1 point on a share nine times in ten, but another choice of orbitals often changes a share by 10 to 60% of itself, and typically moves a centre by 0.1 eV, or by 0.3 for an early metal's d and 0.7 for a metal's p."}, "notes": ["Our DFT code projects the states on free atoms' orbitals, made orthogonal by Löwdin's method, and our own script averages over energy, so counts and shares are approximate.", "A shell's centre is the mean energy of the middle 80% of its filled states, over all its element's atoms, and its marks are the means around their 10% and 90% points. Its count includes its share of the bonds, so a formally empty shell has one too.", "In our tests against measurement (in arXiv:1505.05245 and arXiv:2007.11150), r²SCAN put the d states of Zn and Cd 1.6 to 3.2 eV too high.", "Energies are from the Fermi level, and states are counted down to −17 eV. A shell may have gaps between its marks, so its centre is a mean and needn't be a level. Weight in a distant band can pull a mark far out, and the centre too.", "Densities of states are of both spins, and are converged to about 5%, except beside narrow peaks and in dips. Those at the Fermi level are averaged over about 0.1 eV, so beside a steep edge they take in its tail.", "The rest of the states lies in shells that aren't named, such as most elements' outer s, or in no orbital, as between the atoms. Most metals' empty p shells aren't projected on, so their neighbours' counts and shares take in part of that weight.", "The d shell of Sc is wide enough to take in part of the neighbours' states, so its weight in the filled states and at the Fermi level can be too high."], "caution": "The crystal's structure or ground state is in some doubt; see the notes after the results.", "values": {"filled_shells": {"Sc 3d": {"electrons_per_atom": 2.1, "centre_eV": -1.66, "lower_mark_eV": -5.0, "upper_mark_eV": -0.2}, "Zn 3d": {"electrons_per_atom": 9.9, "centre_eV": -7.28, "lower_mark_eV": -7.4, "upper_mark_eV": -7.1}, "Ga 4s": {"electrons_per_atom": 1.3, "centre_eV": -6.6, "lower_mark_eV": -8.4, "upper_mark_eV": -3.6}, "Ga 4p": {"electrons_per_atom": 2.6, "centre_eV": -2.45, "lower_mark_eV": -5.9, "upper_mark_eV": -0.8}}, "states_at_the_fermi_level_per_eV_per_atom": 0.73, "mean_states_per_eV_per_atom_in_ranges_from_the_fermi_level": {"−1.5 to 0 eV": 0.59, "−0.3 to 0 eV": 0.66, "0 to 0.3 eV": 0.69, "0 to 1.5 eV": 0.85}, "shares_at_the_fermi_level_percent": {"Sc 3d": 81, "Ga 4p": 5, "Zn 3d": 1, "the rest": 13}, "states_at_the_fermi_level_per_eV_per_atom_of_its_element": {"Sc 3d": 1.18, "Zn 3d": 0.023, "Ga 4s": 0.016, "Ga 4p": 0.23}}, "structure": {"cell": {"a": 3.33, "c": 10.011}, "sites": [["Sc", "1a", 0, 0, 0], ["Sc", "2g", 0, 0, 0.3315], ["Zn", "2h", 0.5, 0.5, 0.1631], ["Ga", "1d", 0.5, 0.5, 0.5]], "relaxed_in": "r²SCAN", "starting_structure": "a calculated one from the Alexandria database"}, "ground_state": {"method": "r²SCAN", "program": "our DFT code", "energy_above_hull_meV_per_atom": 13, "magnetic_order": "none"}, "notes_on_the_results": {"notes": ["Within 1.5 eV of the Fermi level the density of states, per eV and atom and averaged over about 0.1 eV, is highest (1.41) at +1.25 eV. Within 1.5 eV of the Fermi level it is lowest (0.32) at +0.65 eV.", "The remaining notes are on the crystal's structure and ground state.", "Another structure of this formula, one from Alexandria in space group P-3m1, lies 13 meV per atom below the crystal."]}, "run_times": {"this_property": ["Our DFT code, r²SCAN single point with density of states (6 atoms, 484 k-points, 2,800-point k-mesh for the density of states): 25 s on 4 vCPUs (AMD EPYC)."]}}